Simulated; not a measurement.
{"formula": "GaCr2O6", "space_group": "P4_2/mnm", "property": "orbital make-up of the electronic states", "method": {"name": "r²SCAN+U (U = 1 eV on Cr), with Löwdin's projections of the states", "program": "our DFT code", "known_error": "In our tests on eleven compounds of Cr to Ni, VASP's U, which acts on other orbitals than our DFT code's, gave the d states 1 to 9 points more of the valence edge, in one made the lowest empty state another band's, and moved the d states' centre up by up to 0.4 eV and the anion's p down by up to 0.6 in the five where those were compared, while another choice of orbitals often changes a share by 10 to 60% of itself."}, "notes": ["Our DFT code projects the states on free atoms' orbitals, made orthogonal by Löwdin's method, and our own script averages over energy, so counts and shares are approximate.", "A shell's centre is the mean energy of the middle 80% of its filled states, over all its element's atoms, and its marks are the means around their 10% and 90% points. Its count includes its share of the bonds, so a formally empty shell has one too.", "What a shell has below the lowest energy that is counted, as in the 2s bands of N, O and F, is left out, so its count can be short.", "Energies are from the Fermi level, and states are counted down to −12 eV, or −17 for Ga 4s. A shell may have gaps between its marks, so its centre is a mean and needn't be a level. Weight in a distant band can pull a mark far out, and the centre too.", "The U lowers the filled states of the shell that it acts on and raises the empty ones, so these figures depend on its size.", "Densities of states are of both spins, and are converged to about 5%, except beside narrow peaks and in dips. Those at the Fermi level are averaged over about 0.1 eV, so beside a steep edge they take in its tail.", "The rest of the states lies in shells that aren't named, such as most elements' outer s, or in no orbital, as between the atoms. Most metals' empty p shells aren't projected on, so their neighbours' counts and shares take in part of that weight.", "The remaining notes are on the crystal's structure and ground state.", "r²SCAN+U can choose the wrong magnetic order, or give one to a crystal that really has none."], "caution": "The crystal's structure or ground state is in some doubt; see the notes after the results.", "structure": {"cell": {"a": 4.438, "c": 8.771}, "sites": [["Ga", "2a", 0, 0, 0], ["Cr", "4e", 0, 0, 0.3337], ["O", "4f", 0.3102, 0.3102, 0], ["O", "8j", 0.2985, 0.2985, 0.329]], "relaxed_in": "r²SCAN+U (U = 1 eV on Cr)", "starting_structure": "a calculated one from the Alexandria database"}, "values": {"filled_shells": {"Ga 4s": {"electrons_per_atom": 0.5, "centre_eV": -6.39, "lower_mark_eV": -7.4, "upper_mark_eV": -2.6}, "Ga 4p": {"electrons_per_atom": 0.7, "centre_eV": -4.62, "lower_mark_eV": -6.2, "upper_mark_eV": -1.8}, "Cr 3d": {"electrons_per_atom": 3.9, "centre_eV": -3.4, "lower_mark_eV": -5.9, "upper_mark_eV": -0.7}, "O 2p": {"electrons_per_atom": 4.8, "centre_eV": -3.32, "lower_mark_eV": -5.9, "upper_mark_eV": -1.0}}, "states_at_the_fermi_level_per_eV_per_atom": 0.31, "mean_states_per_eV_per_atom_in_ranges_from_the_fermi_level": {"−1.5 to 0 eV": 0.55, "−0.3 to 0 eV": 0.31, "0 to 0.3 eV": 0.3, "0 to 1.5 eV": 0.22}, "shares_at_the_fermi_level_percent": {"O 2p": 57, "Cr 3d": 39, "Ga 4p": 1, "the rest": 3}, "states_at_the_fermi_level_per_eV_per_atom_of_its_element": {"Ga 4s": 0.009, "Ga 4p": 0.026, "Cr 3d": 0.53, "O 2p": 0.26}}, "ground_state": {"method": "r²SCAN+U", "program": "our DFT code", "energy_above_hull_meV_per_atom": 89, "magnetic_order": "ferromagnetic"}, "notes_on_the_results": {"notes": ["Within 1.5 eV of the Fermi level the density of states, per eV and atom and averaged over about 0.1 eV, is highest (1.01) at −1.30 eV. Within 1.5 eV of the Fermi level it is lowest (0.000) at the upper end of that range.", "The remaining notes are on the crystal's structure and ground state.", "The electrons with a U may settle in several states, and this is the lowest that a search found in this cell.", "The crystal comes out as a metal with its U, which suits insulators: a U favours moments, and an order of charges or orbitals that would open a gap can be missed."]}, "run_times": {"this_property": ["Our DFT code, r²SCAN+U single point with density of states (18 atoms, 256 k-points, 1,800-point k-mesh for the density of states, spin-polarised): 32 s on 16 vCPUs (AMD EPYC)."]}}